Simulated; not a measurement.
{"formula": "LiIO3", "space_group": "Pna2_1", "property": "spin–orbit splittings at the band edges", "method": {"name": "r²SCAN with spin–orbit coupling", "program": "dft", "known_error": "In our tests on 11 semiconductors with no atom heavier than tellurium, r²SCAN's split-off energies were typically 5% under the measured ones (in Carrier and Wei, arXiv:cond-mat/0403409), while its gaps are usually too narrow, and its spin splittings have had only one test against measurement (Sakano et al., arXiv:1205.3005)."}, "notes": ["The bands, and so the gap, were made self-consistent with spin–orbit coupling, with no atom moved.", "Coordinates of k are in the reciprocal axes of the conventional cell.", "The remaining notes are on the crystal's structure and ground state.", "The gap in r²SCAN is typically 20 to 30% too narrow, by our tests."], "values": {"r²SCAN_gap_without_the_coupling_eV": 4.26, "r²SCAN_gap_with_the_coupling_eV": 4.21, "valence_top_at": "near k = (0.29, 0.02, 0)", "conduction_bottom_at": "near k = (0.08, 0, 0)", "valence_spin_splitting_meV": 13, "conduction_spin_splitting_meV": 21, "conduction_spin_splitting_coefficient_α_eV_Å": 0.19}, "measured": ["Measured on LiIO3 (P63): band gap 4.37 eV (room-temperature experimental gap).", "Measured on LiIO3 (P63): band gap 4.0 eV (298 K)."], "structure": {"cell": {"a": 9.383, "b": 5.813, "c": 5.224}, "sites": [["Li", "4a", 0.0182, 0.0813, 0], ["I", "4a", 0.1808, 0.5727, 0.0411], ["O", "4a", 0.0763, 0.3515, 0.1978], ["O", "4a", 0.1225, 0.8249, 0.2139], ["O", "4a", 0.1522, 0.0274, 0.7043]], "relaxed_in": "r²SCAN", "starting_structure": "a calculated one from the Materials Project"}, "ground_state": {"method": "r²SCAN", "program": "dft", "energy_above_hull_meV_per_atom": 0, "magnetic_order": "none"}, "notes_on_the_results": {"notes": ["Without the coupling, neither edge is a threefold level that lies clear of the other bands, so no split-off energy is given.", "Spins at the valence edge: the band's two branches lie 13 meV apart. The edge lies 0.141 Å⁻¹ from the zone-boundary point k = (0.5, 0, 0), where time reversal makes them meet, and 43 meV higher than the band there. That is more than the splitting, so the edge has been moved by something else, and no linear coefficient describes it. Close to that point the band's branches part by 2αk, with α of 0.58 eV Å along [1 0 0] and next to nothing across it, which doesn't count as the edge's.", "Spins at the conduction edge: the band's two branches lie 21 meV apart. The edge lies 0.056 Å⁻¹ from Γ, where time reversal makes them meet, and 6.5 meV lower than the band there. Near Γ they part by 2αk, with a linear coefficient α of 0.19 eV Å along [1 0 0], 0.07 along [0 1 0], and next to nothing at right angles to both. The spins mix Rashba's pattern with Dresselhaus's. Their component along any one axis makes up at most 88% of their squared length, with each direction of k weighted by its splitting squared. Rashba's pattern makes up 18% of the spins' squared length, with the same weights."]}, "run_times": {"this_property": ["r²SCAN+SOC single point with band energies (20 atoms, 36 k-points, with a search for the band edges over many further k-points): 72 s on 16 vCPUs (AMD EPYC)."]}}